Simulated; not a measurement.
{"formula": "Ca3ZnGa3", "space_group": "C2/m", "property": "orbital make-up of the electronic states", "method": {"name": "r²SCAN, with Löwdin's projections of the states", "program": "our DFT code", "known_error": "In our tests on 61 crystals, our DFT code and VASP agreed within 0.05 eV on a centre and 1 point on a share nine times in ten, but another choice of orbitals often changes a share by 10 to 60% of itself, and typically moves a centre by 0.1 eV, or by 0.3 for an early metal's d and 0.7 for a metal's p."}, "notes": ["Our DFT code projects the states on free atoms' orbitals, made orthogonal by Löwdin's method, and our own script averages over energy, so counts and shares are approximate.", "A shell's centre is the mean energy of the middle 80% of its filled states, over all its element's atoms, and its marks are the means around their 10% and 90% points. Its count includes its share of the bonds, so a formally empty shell has one too.", "In our tests against measurement (in arXiv:1505.05245 and arXiv:2007.11150), r²SCAN put the d states of Zn and Cd 1.6 to 3.2 eV too high.", "Energies are from the Fermi level, and states are counted down to −17 eV. A shell may have gaps between its marks, so its centre is a mean and needn't be a level. Weight in a distant band can pull a mark far out, and the centre too.", "Densities of states are of both spins, and are converged to about 5%, except beside narrow peaks and in dips. Those at the Fermi level are averaged over about 0.1 eV, so beside a steep edge they take in its tail.", "The rest of the states lies in shells that aren't named, such as most elements' outer s, or in no orbital, as between the atoms. Most metals' empty p shells aren't projected on, so their neighbours' counts and shares take in part of that weight.", "The empty d shell of Ca is projected on for the shares, and not for the counts.", "The d shell of Ca is wide enough to take in part of the neighbours' states, so its weight at the Fermi level can be too high."], "values": {"filled_shells": {"Zn 3d": {"electrons_per_atom": 10.0, "centre_eV": -7.28, "lower_mark_eV": -7.5, "upper_mark_eV": -7.0}, "Ga 4s": {"electrons_per_atom": 1.4, "centre_eV": -6.02, "lower_mark_eV": -8.1, "upper_mark_eV": -2.5}, "Ga 4p": {"electrons_per_atom": 3.1, "centre_eV": -1.72, "lower_mark_eV": -5.3, "upper_mark_eV": -0.3}}, "states_at_the_fermi_level_per_eV_per_atom": 0.51, "mean_states_per_eV_per_atom_in_ranges_from_the_fermi_level": {"−1.5 to 0 eV": 0.6, "−0.3 to 0 eV": 0.66, "0 to 0.3 eV": 0.51, "0 to 1.5 eV": 0.44}, "shares_at_the_fermi_level_percent": {"Ga 4p": 56, "Ca 3d": 33, "Ga 4s": 2, "the rest": 8}, "states_at_the_fermi_level_per_eV_per_atom_of_its_element": {"Ca 3d": 0.4, "Zn 3d": 0.013, "Ga 4s": 0.026, "Ga 4p": 0.67}}, "structure": {"cell": {"a": 10.936, "b": 4.442, "c": 14.703, "beta": 110.79}, "sites": [["Ca", "4i", 0.0381, 0, 0.3843], ["Ca", "4i", 0.1071, 0, 0.9228], ["Ca", "4i", 0.2478, 0, 0.2285], ["Zn", "4i", 0.2532, 0, 0.6027], ["Ga", "4i", 0.3686, 0, 0.4576], ["Ga", "4i", 0.3991, 0, 0.9226], ["Ga", "4i", 0.4569, 0, 0.7666]], "relaxed_in": "r²SCAN", "starting_structure": "a calculated one from the Alexandria database"}, "ground_state": {"method": "r²SCAN", "program": "our DFT code", "energy_above_hull_meV_per_atom": 15, "magnetic_order": "none"}, "notes_on_the_results": {"notes": ["Within 1.5 eV of the Fermi level the density of states, per eV and atom and averaged over about 0.1 eV, is highest (0.78) at −0.30 eV. It stays above half of that from −1.78 to +0.42 eV, which reaches beyond those 1.5 eV. Within 1.5 eV of the Fermi level it is lowest (0.26) at +0.80 eV."]}, "run_times": {"this_property": ["Our DFT code, r²SCAN single point with density of states, 2 runs (14 atoms, 9×9×9 k-mesh, 16×16×16 k-mesh for the density of states): 3.6 to 4.5 min each on 16 vCPUs (AMD EPYC).", "Of these, the runs added for the analysis of the shells (methods run: r²SCAN) used 58 vCPU-minutes.", "Of these, the runs added for the analysis of the Fermi level (methods run: r²SCAN) used 72 vCPU-minutes.", "A calculation may also rest on runs that weren't added for it."]}}